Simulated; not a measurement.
{"material": "rutile TiO₂ with 5 Sn for Ti in 8 formula units, with its cations in a quasi-random order, stress-free", "wanted": "its permittivity, soft modes and gap, as a capacitor's dielectric", "series": ["rutile TiO₂ with 5 M for Ti in 8 formula units, with its cations in a quasi-random order, stress-free: M changes", "rutile TiO₂ with n times 1 Sn for Ti, with its cations in a quasi-random order, stress-free: the share changes"], "method": "Plane-wave PAW DFT in VASP 6.6.1 (a patched build, r10), at 0 K and without spin, in a neutral periodic cell, Ti₃Sn₅O₁₆. It has a cutoff of 600 eV, mostly the GW potentials, a correction for Pulay stress, and 16 k-points, moved a quarter of a step off Γ. Its cations' order is the one in that cell whose pair correlations are nearest to a random alloy's. The learned potential PET-MAD searched for distortions from 34 shaken starts, and PBEsol relaxed its lowest minimum. As the cell repeats, its remaining Ti atoms form endless rows of sites under 4.7 Å apart. Each functional relaxed the atoms and the lattice itself, and went on downhill wherever a vibration at Γ was unstable, alone or with a strain, whose stiffness was taken from the learned potential. So only distortions with this cell's period were tried. Force constants are by central differences: along all 69 directions in PBEsol, and along the soft and polar ones (10 in r²SCAN+rVV10 and 10 in the LDA) in the others, with PBEsol's between the rest. Optical permittivities and Born charges are by perturbation theory, which VASP doesn't have for meta-GGAs. So each permittivity that is labelled r²SCAN+rVV10 has that functional's structure and forces, but PBEsol's optical part and Born charges on that structure. For fields of 1 MV/cm, the atoms are relaxed at fixed strain under the field's forces on their zero-field Born charges, with the symmetry that the field leaves. Gaps are on a finer mesh through Γ. A hybrid's is for the r²SCAN+rVV10 structure, as PBEsol's gap there plus the hybrid's change from it on a coarse mesh. The dielectric-dependent hybrid is PBE0 with its share of exact exchange set to 1 over PBEsol's mean optical permittivity there.", "definitions": "Permittivities are relative and at fixed strain, for one domain with classical ions at 0 K, and have no part from moving walls, hopping defects or carriers. a, b and c are the conventional axes of the ideal rutile structure, as this cell deforms them. Where it shears them, values along a, b and c are along the three perpendicular directions that lie nearest to them. A mean is a third of the trace. A numerical range is for every force constant being 0.1 eV/Å² stiffer or softer, and a permittivity is given as over a value where a direction that carries a dipole is too flat to resolve. The permittivity between two fields is the change in electric displacement over the change in field, each applied to the relaxed cell. An axis's soft mode is the lowest transverse vibration that gives at least a tenth of the ions' permittivity along it, or else the one that gives most. Where several give about a tenth, a slight change in the forces can change which that is. A negative frequency is an imaginary one. A polar distortion is one that allows a polarisation which the ions on their ideal sites wouldn't, and may be only a dopant's off-centring. Shifts are from the nearest ideal sites, less the anions' mean shift. Their polarisation has no part from the electrons, and includes that of the atoms that move around a dopant or vacancy, which isn't ferroelectricity. Space groups hold within 0.012 Å, and coordinations are Hoppe's effective ones. A cell's framework is the bonds of the cations on Ti's sites, up to 1.3 times each one's mean length. The cell counts as its phase while it keeps most of the ideal framework's bonds, gains few others, and keeps roughly its shape, so it may be tilted, distorted, or rebuilt around a dopant.", "known_errors": ["Against measurements, where the first method is judged by marks that were set beforehand. In these checks alone, a cell with any polar distortion counts as having a 1/ε of 0, since none of the measured crystals is ferroelectric.", "1/ε of rutile, anatase, SnO₂ and GeO₂ at room temperature, in r²SCAN+rVV10, PBEsol and the LDA: 7 values are off by a mean 27%, 31% and 21%, or with signs −23%, −31% and −19% (mark 20%). That misses.", "1/ε of rutile, titanates and BaZrO₃ under 50 K, in r²SCAN+rVV10, PBEsol and the LDA: 6 values are off by a mean 32%, 49% and 31%, or with signs −27%, −49% and −2.7% (mark 20%). That misses.", "1/ε between undoped oxides or their axes, in r²SCAN+rVV10, PBEsol and the LDA: 20 changes are off by 23%, 24% and 26% of their mean size (mark 50%); the sign is right in 20, 20 and 20 of 20 (mark 80%). That passes. Scored again afterwards, with each polar cell's own permittivity: 20 changes are off by 24%, 26% and 26% of their mean size; the sign is right in 20, 19 and 20 of 20.", "1/ε with doping or alloying, in rutile, perovskites and MgO, where Al in rutile has only a sign, in r²SCAN+rVV10, PBEsol and the LDA: 7 changes are off by 132%, 122% and 136% of their mean size (mark 50%); the sign is right in 8, 5 and 7 of 10 (mark 80%). That misses. Scored again afterwards, with each polar cell's own permittivity: 7 changes are off by 62%, 72% and 63% of their mean size; the sign is right in 8, 6 and 7 of 10.", "SrTiO₃'s permittivity between ±1 MV/cm at room temperature, from a fit that is probably extrapolated, and which of two directions in rutile a field lowers more, in r²SCAN+rVV10, PBEsol and the LDA: 1 value is off by 39%, 54% and 17%, or with signs 39%, 54% and 17% (mark 30%); the sign is right in 1, 1 and 1 of 1 (mark 100%). That misses.", "Undoped oxides' soft modes at room temperature, in r²SCAN+rVV10, PBEsol and the LDA: 11 values are off by a mean 17%, 27% and 15%, or with signs −14%, −27% and −9% (mark 15%). That misses.", "Undoped oxides' lattice constants at room temperature, in r²SCAN+rVV10, PBEsol and the LDA: 12 values are off by a mean 0.2%, 0.3% and 1.2%, or with signs −0.2%, −0.3% and −1.2% (mark 0.5%). That passes.", "Undoped oxides' optical permittivity, which for the first method is PBEsol's on its structure, in r²SCAN+rVV10, PBEsol and the LDA: 7 values are off by a mean 15%, 16% and 15%, or with signs 15%, 16% and 15% (mark 10%). That misses.", "Undoped oxides' gaps, mostly optical ones, in HSE06, the dielectric-dependent hybrid, r²SCAN+rVV10, PBEsol and the LDA: 18 values are off by a mean 8%, 6%, 29%, 42% and 40%, or with signs −2.6%, 3.0%, −29%, −42% and −40% (mark 10%); 11 changes are off by 38%, 20%, 38%, 48% and 43% of their mean size (mark 50%); the sign is right in 10, 11, 10, 9 and 10 of 11 (mark 80%). That passes.", "Undoped rutile TiO₂ is much too soft here. Its permittivity in r²SCAN+rVV10 is about 270 along a and 440 along c, against a measured 90 and 167 at room temperature, and 115 and 251 at 4 K (Samara and Peercy). So it probably turns polar too readily with strain or dopants. In PBEsol even the stress-free crystal distorts, by its vibration at (½, ½, ¼), which the real one doesn't.", "A ferroelectric cell's permittivity is that of one frozen domain. So a dopant or strain that makes it more polar can lower it here, and yet raise it at room temperature, by bringing the Curie point nearer. No such permittivity has a check against measurements.", "A finer k-mesh moved a soft mode's force constant by up to 0.1 eV/Å² in rutile, anatase and SrTiO₃, which is about 3% of a permittivity of 100, and 30% of one of 1,000. Equivalent axes can differ by as much. Four cases were repeated whole on finer meshes, which moved their gaps by under 1%.", "In the first 63 repeats in Quantum ESPRESSO, with other potentials, PBEsol's 1/ε differed by a median 3%. Soft crystals differed more: KTaO₃'s permittivity was about 330 here and 2,500 there, and BaO's 109 and 75.", "A doped cell is one arrangement, and not an average over them. So the arrangement, and the cell's shape, can decide the sign of a change, and of a trend with the share.", "The learned potential slightly favours polar forms. Of the first 135 cells that were searched again from another seed, two ended lower, by 1 and 4 meV per formula unit. "], "doubts": ["Some of these results are doubtful; see the notes after them."], "static_permittivity_along_a_b_c": {"r²SCAN+rVV10": [33.3, 33.3, 24.6], "PBEsol": [28.3, 28.3, 25.3], "LDA": [44.6, 44.6, 24.5]}, "mean_static_permittivity": {"r²SCAN+rVV10": 30.4, "PBEsol": 27.3, "LDA": 37.9}, "principal_static_permittivities": {"r²SCAN+rVV10": [24.6, 25.0, 41.7], "PBEsol": [25.3, 27.2, 29.4], "LDA": [24.5, 25.3, 63.8]}, "optical_permittivity_along_a_b_c": {"PBEsol on the r²SCAN+rVV10 structure": [5.19, 5.19, 6.0], "PBEsol": [5.17, 5.17, 6.01], "LDA": [5.16, 5.16, 5.96]}, "along b (the most polarisable axis in PBEsol)": {"static_permittivity's_numerical_range": {"r²SCAN+rVV10": [32.5, 34.3], "PBEsol": [27.8, 28.8], "LDA": [42.3, 47.3]}, "permittivity_between_fields_of_±1_MV_per_cm": {"r²SCAN+rVV10": 99.2, "PBEsol": 28.6, "LDA": 88.1}, "polarisation_gained_in_each_field_uC_per_cm2": {"r²SCAN+rVV10": [14.79, 2.6], "PBEsol": [2.55, 2.34], "LDA": [12.33, 3.1]}, "energy_stored_in_each_field_J_per_cm3": {"r²SCAN+rVV10": [1.26, 1.26], "PBEsol": [1.3, 1.16], "LDA": [1.4, 1.47]}}, "soft_mode_along_a_b_c_per_cm": {"r²SCAN+rVV10": [91, 91, 343], "PBEsol": [178, 178, 333], "LDA": [72, 72, 342]}, "its_share_of_the_ions'_permittivity": {"r²SCAN+rVV10": [0.28, 0.28, 0.51], "PBEsol": [0.1, 0.1, 0.36], "LDA": [0.47, 0.47, 0.39]}, "the_cell's_lowest_and_highest_optical_vibration_per_cm": {"PBEsol": [90, 757]}, "gap_eV": {"r²SCAN+rVV10": 2.4, "PBEsol": 1.99, "LDA": 1.89, "HSE06": 3.7, "dielectric-dependent hybrid": 3.78}, "dielectric-dependent_hybrid's_share_of_exact_exchange": 0.183, "space_group": {"r²SCAN+rVV10": "Imm2, with a polar distortion", "PBEsol": "Imm2, with a polar distortion", "LDA": "Imm2, with a polar distortion"}, "a_b_c_A": {"r²SCAN+rVV10": [4.694, 4.694, 3.11], "PBEsol": [4.714, 4.714, 3.113], "LDA": [4.667, 4.667, 3.093]}, "angles_deg": {"r²SCAN+rVV10": [90.0, 90.0, 90.2], "PBEsol": [90.0, 90.0, 90.3], "LDA": [90.0, 90.0, 90.1]}, "volume_per_formula_unit_A3": {"r²SCAN+rVV10": 34.27, "PBEsol": 34.59, "LDA": 33.68}, "mean_polar_shift_of_Ti_along_a_b_c_A": {"r²SCAN+rVV10": [0.06, -0.06, 0.0], "PBEsol": [0.079, -0.079, 0.0], "LDA": [0.046, -0.046, 0.0]}, "polarisation_of_the_ions'_shifts_by_formal_charges_uC_per_cm2": {"r²SCAN+rVV10": 5.9, "PBEsol": 7.7, "LDA": 4.4}, "what_explains_them_in_r²SCAN+rVV10": {"by_element": {"Sn": {"mean_bond_A": 2.053, "shortest_bond_A": 2.02, "coordination": 6.0, "largest_shift_A": 0.03, "mean_PBEsol_born_charge_along_a_b_c_e": [4.38, 4.38, 4.85]}, "Ti": {"mean_bond_A": 1.965, "shortest_bond_A": 1.906, "coordination": 5.8, "largest_shift_A": 0.13, "mean_PBEsol_born_charge_along_a_b_c_e": [5.52, 5.52, 6.77]}, "O": {"largest_shift_A": 0.09, "mean_PBEsol_born_charge_along_a_b_c_e": [-2.4, -2.4, -2.79]}}, "framework's_bonds": {"ideal": 48, "lost": 0, "new": 0}, "valence_edge": {"over_the_mean_potential_at_the_oxygen_cores_eV": 122.62, "elements'_shares": {"O": 1.0}}, "conduction_edge": {"over_the_mean_potential_at_the_oxygen_cores_eV": 125.02, "elements'_shares": {"Ti": 0.86, "O": 0.08, "Sn": 0.07}}}, "changes": {"from": "rutile TiO₂, stress-free", "1000 over the mean static permittivity": {"r²SCAN+rVV10": 29.8, "PBEsol": 34.6, "LDA": 22.3, "methods_agree_on_the_sign": "yes"}, "the permittivity between fields of ±1 MV/cm along the most polarisable axis": {"r²SCAN+rVV10": -204.8, "PBEsol": -386.4, "LDA": -183.9, "methods_agree_on_the_sign": "yes"}, "the gap, in eV": {"r²SCAN+rVV10": 0.19, "PBEsol": 0.12, "LDA": 0.05, "HSE06": 0.3, "dielectric-dependent hybrid": 0.78, "methods_agree_on_the_sign": "yes"}}, "r²SCAN+rVV10_structure": {"cell_A": [[4.686, 4.686, 0.0], [4.703, -4.703, 0.0], [-4.694, 0.009, -6.221]], "fractional_positions": {"Sn": "0.3750 0.8725 0.7500; 0.1231 0.6236 0.2462; 0.2479 0.2446 0.4958; 0.6269 0.1274 0.2538; 0.5021 0.4988 0.0042", "Ti": "0.8750 0.3934 0.7500; 0.9945 0.0020 0.9891; 0.7555 0.7630 0.5109", "O": "0.3750 0.1762 0.7500; 0.3750 0.5687 0.7500; 0.0464 0.7476 0.4984; 0.4520 0.7476 0.4984; 0.1185 0.3094 0.2369; 0.1185 0.9259 0.2369; 0.1842 0.4917 0.9855; 0.8750 0.0617 0.7500; 0.8750 0.6818 0.7500; 0.5658 0.2562 0.5145; 0.9487 0.2562 0.5145; 0.6315 0.4390 0.2631; 0.2980 0.9992 0.0016; 0.7036 0.9992 0.0016; 0.6315 0.8225 0.2631; 0.8013 0.4917 0.9855"}}, "notes_on_the_results": {"doubts": ["In r²SCAN+rVV10 and the LDA a field of 1 MV/cm seems to switch the cell to another polarisation or form, which may even lie slightly lower, so the permittivity between the fields includes that jump, and may not be reversible.", "In r²SCAN+rVV10 and the LDA the cell is polar, so its permittivity may be a frozen ferroelectric's, and far from that at room temperature."]}, "run_times": ["a search with the learned potential PET-MAD, 6 runs (24 atoms): 52 to 80 s each on 16 vCPUs (AMD EPYC, Intel Xeon).", "PBEsol relaxation in VASP, 14 runs (24 atoms): 62 to 585 s each on 16 vCPUs (AMD EPYC, Intel Xeon).", "PBEsol forces on displaced atoms in VASP, 16 runs (24 atoms): 512 to 1,885 s each on 16 vCPUs (AMD EPYC, Intel Xeon).", "r²SCAN+rVV10 relaxation in VASP, 8 runs (24 atoms): 346 to 1,492 s each on 16 vCPUs (AMD EPYC).", "PBEsol permittivity and Born charges by perturbation theory in VASP, 5 runs (24 atoms): 872 to 1,705 s each on 16 vCPUs (AMD EPYC, Intel Xeon).", "r²SCAN+rVV10 forces on displaced atoms in VASP, 13 runs (24 atoms): 471 to 2,230 s each on 16 vCPUs (AMD EPYC, Intel Xeon).", "r²SCAN+rVV10 relaxation under constant forces in VASP, 5 runs (24 atoms): 1,098 to 1,472 s each on 16 vCPUs (AMD EPYC, Intel Xeon).", "r²SCAN+rVV10 levels on a fine mesh in VASP (24 atoms): 493 s on 16 vCPUs (AMD EPYC).", "PBEsol relaxation under constant forces in VASP, 2 runs (24 atoms): 269 to 283 s each on 16 vCPUs (AMD EPYC, Intel Xeon).", "PBEsol levels on a fine mesh in VASP, 7 runs (24 atoms): 205 to 317 s each on 16 vCPUs (AMD EPYC, Intel Xeon).", "LDA relaxation in VASP, 6 runs (24 atoms): 104 to 877 s each on 16 vCPUs (AMD EPYC, Intel Xeon).", "LDA forces on displaced atoms in VASP, 6 runs (24 atoms): 88 to 988 s each on 16 vCPUs (AMD EPYC, Intel Xeon).", "LDA permittivity and Born charges by perturbation theory in VASP (24 atoms): 1,382 s on 16 vCPUs (AMD EPYC).", "LDA relaxation under constant forces in VASP, 2 runs (24 atoms): 477 to 750 s each on 16 vCPUs (AMD EPYC).", "LDA levels on a fine mesh in VASP (24 atoms): 323 s on 16 vCPUs (Intel Xeon).", "HSE06 single point in VASP, 6 runs (24 atoms): 624 to 926 s each on 32 vCPUs (AMD EPYC, Intel Xeon).", "dielectric-dependent hybrid single point in VASP (24 atoms): 852 s on 32 vCPUs (AMD EPYC)."]}